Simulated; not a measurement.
{"formula": "NaSr2SbBr8", "space_group": "P2/m", "property": "orbital make-up of the electronic states", "method": {"name": "r²SCAN+rVV10, with Löwdin's projections of the states", "program": "our DFT code", "known_error": "In our tests on 61 crystals, our DFT code and VASP agreed within 0.05 eV on a centre and 1 point on a share nine times in ten, but another choice of orbitals often changes a share by 10 to 60% of itself, and typically moves a centre by 0.1 eV, or by 0.3 for an early metal's d and 0.7 for a metal's p."}, "notes": ["Our DFT code projects the states on free atoms' orbitals, made orthogonal by Löwdin's method, and our own script averages over energy, so counts and shares are approximate.", "A shell's centre is the mean energy of the middle 80% of its filled states, over all its element's atoms, and its marks are the means around their 10% and 90% points. Its count includes its share of the bonds, so a formally empty shell has one too.", "Energies are from the valence-band top, and states are counted down to −17 eV. A shell may have gaps between its marks, so its centre is a mean and needn't be a level. Weight in a distant band can pull a mark far out, and the centre too.", "The shares of the highest filled and the lowest empty state are means over any states that are degenerate with them. Those within 0.3 eV can differ, since a flatter band nearby can outweigh that state.", "The rest of the states lies in shells that aren't named, such as most elements' outer s, or in no orbital, as between the atoms. Most metals' empty p shells aren't projected on, so their neighbours' counts and shares take in part of that weight.", "The empty d shell of Sr is projected on for the shares, and not for the counts.", "The d shell of Sr is wide enough to take in part of the neighbours' states, so its weight in the filled states can be too high.", "These states are calculated without spin–orbit coupling, which would split Br 4p and Sb 5p.", "The remaining notes are on the crystal's structure and ground state.", "The gap of a halide in r²SCAN+rVV10 is typically 25 to 35% too narrow, by our tests.", "With spin–orbit coupling a gap in r²SCAN+rVV10 is usually too narrow, so it needn't be nearer the real one than the gap without."], "structure": {"cell": {"a": 6.63, "b": 8.956, "c": 6.949, "beta": 90.74}, "sites": [["Na", "1a", 0, 0, 0], ["Sr", "2l", 0.5, 0.2442, 0.5], ["Sb", "1b", 0, 0.5, 0], ["Br", "2m", 0.2478, 0, 0.3382], ["Br", "2n", 0.2353, 0.5, 0.3441], ["Br", "4o", 0.2385, 0.267, 0.8582]], "relaxed_in": "r²SCAN+rVV10", "starting_structure": "a calculated one from the Alexandria database"}, "values": {"filled_shells": {"Sb 5s": {"electrons_per_atom": 2.0, "centre_eV": -7.5, "lower_mark_eV": -11.2, "upper_mark_eV": -0.3}, "Sb 5p": {"electrons_per_atom": 2.1, "centre_eV": null, "lower_mark_eV": null, "upper_mark_eV": -3.2}, "Br 4p": {"electrons_per_atom": 5.6, "centre_eV": -1.66, "lower_mark_eV": -3.2, "upper_mark_eV": -0.8}}, "shares_within_0.3_eV_of_the_valence_band_top_percent": {"Br 4p": 79, "Sb 5s": 17, "Sr 4d": 2, "the rest": 2}, "shares_within_0.3_eV_of_the_conduction_band_bottom_percent": {"Sb 5p": 58, "Br 4p": 21, "Sr 4d": 11, "the rest": 11}, "shares_of_the_highest_filled_state_percent": {"Br 4p": 80, "Sb 5s": 19, "the rest": 1}, "shares_of_the_lowest_empty_state_percent": {"Sb 5p": 59, "Br 4p": 16, "Sr 4d": 13, "the rest": 12}}, "ground_state": {"method": "r²SCAN+rVV10", "program": "our DFT code", "energy_above_hull_meV_per_atom": 61, "magnetic_order": "none"}, "notes_on_the_results": {"notes": ["Part of Sb 5p lies far down, among the s bands, which pull its lower mark down to −12.7 eV, and can pull its centre too, which comes out at −4.41 eV, so neither is given as a value."]}, "run_times": {"this_property": ["Our DFT code, r²SCAN+rVV10 single point with density of states, 2 runs (12 atoms, 48 k-points, 504-point k-mesh for the density of states): 44 to 45 s each on 16 vCPUs (Intel Xeon).", "Of these, the runs added for the analysis of the shells (methods run: r²SCAN+rVV10) used 12 vCPU-minutes.", "Of these, the runs added for the analysis of the band edges (methods run: r²SCAN+rVV10) used 12 vCPU-minutes.", "A calculation may also rest on runs that weren't added for it."]}}